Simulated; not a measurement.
{"formula": "VAlGe", "space_group": "P3_212", "property": "electric field gradients and quadrupole couplings", "method": {"name": "r²SCAN", "program": "dft", "known_error": "In our tests on 74 crystals, none a known magnet or with a U, 83 quadrupole couplings lay typically 10% from the measured ones, but small ones can be far off, and in four salts with nearly degenerate d orbitals Fe's Mössbauer splittings were mostly 1.6 to 3 times too large."}, "notes": ["The gradients are for atoms at rest. Vzz is the tensor's principal value of largest size. A coupling is the size of eQVzz/h, for the isotope's tabulated quadrupole moment Q (Stone, IAEA, INDC(NDS)-0833, 2021).", "The remaining notes are on the crystal's structure and ground state.", "r²SCAN can give a metal moments that are too large, or that the real one lacks, and can choose the wrong order."], "caution": "Some of these results are doubtful; see the notes after them.", "structure": {"cell": {"a": 4.778, "c": 6.628}, "sites": [["V", "3a", 0.1553, 0.8447, "2/3"], ["Al", "3a", 0.4939, 0.5061, "2/3"], ["Ge", "3a", 0.8301, 0.1699, "2/3"]], "relaxed_in": "r²SCAN", "starting_structure": "a calculated one, made by putting other elements into a structure from the Materials Project or the Crystallography Open Database and relaxing it with the learned potential PET-OMat"}, "values": {"sites": {"V": {"Vzz_1e21_V_per_m2": -1.95, "asymmetry": 0.23, "isotope": "51V", "quadrupole_coupling_size_MHz": 2.46, "highest_NQR_line_MHz": 0.524}, "Al": {"Vzz_1e21_V_per_m2": -2.08, "asymmetry": 0.05, "isotope": "27Al", "quadrupole_coupling_size_MHz": 7.37, "highest_NQR_line_MHz": 2.21}, "Ge": {"Vzz_1e21_V_per_m2": -6.86, "asymmetry": 0.22, "isotope": "73Ge", "quadrupole_coupling_size_MHz": 32.5, "highest_NQR_line_MHz": 5.4}}}, "ground_state": {"method": "r²SCAN", "program": "dft", "energy_above_hull_meV_per_atom": 68, "magnetic_order": "antiferromagnetic"}, "notes_on_the_results": {"notes": ["Among the atoms of Al, Vzz lies along 3 different directions.", "By Löwdin's projections, Al's p orbital along the axis of Vzz holds 0.84 electrons, and the two across it 0.69 each on average. These counts move charge from anions to cations, so they compare only between sites with like neighbours, and to about 0.03 electron. In our tests an imbalance of under 0.2 electron followed the gradient poorly.", "At V and Ge, a coarser mesh of k-points may change the gradient by up to a quarter, or by 0.04 × 10²¹ V/m² where it is small.", "The gradients are those of the magnetic state, whose order, uneven filling of the orbitals or slight distortion can give a site a gradient or an asymmetry that the structure's symmetry forbids. Where it makes a site's atoms differ, the largest is given. Vzz runs from −2.08 to −2.00 at Al, from −1.95 to −1.78 at V and from −6.86 to −6.09 at Ge. An NQR line leaves out the hyperfine field of that order, which would split it.", "The remaining notes are on the crystal's structure and ground state.", "Another structure of this formula, one built by analogy with a form of MnAlGe, in space group P4/nmm, lies 46 meV per atom below the crystal.", "In its magnetic order, a distortion shifts atoms by up to 0.01 Å, which is averaged out in the structure that is given."]}, "run_times": {"this_property": ["r²SCAN single point with electric field gradients, 2 runs (18 atoms, spin-polarised): 2.4 min (324 k-points) and 4.2 min (704 k-points) on 16 vCPUs (Intel Xeon).", "r²SCAN single point (18 atoms, 324 k-points, spin-polarised): 73 s on 16 vCPUs (AMD EPYC).", "Together these used 2.1 vCPU-hours."]}}